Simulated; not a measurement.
{"formula": "K3Li2CdF9", "space_group": "P-3m1", "property": "band gap", "method": {"name": "HSE06, without phonons or spin–orbit coupling", "program": "dft", "known_error": "We have no test on such magnets, and in our tests on 44 magnetic insulators of 3d metals HSE06 missed the measured gap by 0.7 eV on average."}, "notes": ["The least direct gap is taken within one spin.", "The remaining notes are on the crystal's structure and ground state.", "Without a U, r²SCAN can turn an insulating oxide or halide with moments into a metal.", "r²SCAN can give a metal moments that are too large, or that the real one lacks, and can choose the wrong order."], "caution": "The crystal's structure or ground state is in some doubt; see the notes after the results.", "structure": {"cell": {"a": 5.725, "c": 7.11}, "sites": [["K", "1a", 0, 0, 0], ["K", "2d", "1/3", "2/3", 0.3087], ["Li", "2d", "1/3", "2/3", 0.8622], ["Cd", "1b", 0, 0, 0.5], ["F", "3e", 0.5, 0, 0], ["F", "6i", 0.17, 0.83, 0.6715]], "relaxed_in": "r²SCAN", "starting_structure": "a calculated one from the Alexandria database"}, "values": {"band_gap_eV": 0.14, "gap_type": "indirect, but nearly direct", "valence_top_at": "Γ", "conduction_bottom_at": "L", "least_direct_gap_eV": 0.15, "least_direct_gap_at": "L", "sizes_of_the_largest_moments_within_atomic_spheres_μB": {"Cd": 0.32, "F": 0.23}}, "ground_state": {"method": "r²SCAN", "program": "dft", "energy_above_hull_meV_per_atom": 43, "band_gap_eV": 0.0, "magnetic_order": "ferromagnetic", "kind_of_order_is_decided_in_this_method": false}, "notes_on_the_results": {"notes": ["Both edges belong to the minority spin.", "The remaining notes are on the crystal's structure and ground state.", "The magnetic order is undecided, since the lowest states are too close to rank with confidence.", "The Cd ions lie on a symmetry axis and, by a rough count from the net moment, may have their d level partly filled. Uniform strains that split it led to no clearly lower state, but no run started from a Jahn–Teller distortion that alternates from ion to ion. So r²SCAN could have missed a gap that needs such a distortion, or an order of the orbitals or charges.", "The ground state's Fermi level lies about 0.3 eV below a gap of about 6.5 eV, with 2 holes between them for every 15 atoms."]}, "run_times": {"this_property": ["HSE06 single point with band energies, 2 runs (15 atoms, 100 k-points, spin-polarised): 2.0 min (bands at 9 k-points) and 2.8 min (bands at 7 k-points) on 16 vCPUs (Intel Xeon)."]}}